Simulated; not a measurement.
{"formula": "AgSeO4", "space_group": "Pnma", "property": "electric field gradients and quadrupole couplings", "method": {"name": "r²SCAN", "program": "dft", "known_error": "In our tests on 74 crystals, none a known magnet or with a U, 83 quadrupole couplings lay typically 10% from the measured ones, but small ones can be far off, and in four salts with nearly degenerate d orbitals Fe's Mössbauer splittings were mostly 1.6 to 3 times too large."}, "notes": ["The gradients are for atoms at rest. Vzz is the tensor's principal value of largest size. A coupling is the size of eQVzz/h, for the isotope's tabulated quadrupole moment Q (Stone, IAEA, INDC(NDS)-0833, 2021). A site's number counts its element's sites in the structure's order.", "The gradients are those of the magnetic state, whose order, uneven filling of the orbitals or slight distortion can give a site a gradient or an asymmetry that the structure's symmetry forbids. Where it makes a site's atoms differ, the largest is given. An NQR line leaves out the hyperfine field of that order, which would split it.", "The remaining notes are on the crystal's structure and ground state.", "r²SCAN can choose the wrong magnetic order, or give one to a crystal that really has none."], "caution": "Some of these results are doubtful; see the notes after them.", "structure": {"cell": {"a": 9.139, "b": 7.383, "c": 5.261}, "sites": [["Ag", "4a", 0, 0, 0], ["Se", "4c", 0.1892, 0.25, 0.4499], ["O", "4c", 0.1296, 0.25, 0.7395], ["O", "4c", 0.3762, 0.25, 0.4394], ["O", "8d", 0.1454, 0.0603, 0.3023]], "relaxed_in": "r²SCAN", "starting_structure": "a guess, made by putting other elements into another crystal's structure, and relaxing or resizing it with learned potentials"}, "values": {"sites": {"Ag": {"Vzz_1e21_V_per_m2": -13.2, "asymmetry": 0.14}, "Se": {"Vzz_1e21_V_per_m2": -6.2, "asymmetry": 0.53}, "O1": {"Vzz_1e21_V_per_m2": 18.1, "asymmetry": 0.09, "Vzz_axis": "towards a neighbouring Se", "isotope": "17O", "quadrupole_coupling_size_MHz": 11.2, "highest_NQR_line_MHz": 3.36}, "O2": {"Vzz_1e21_V_per_m2": -15.3, "asymmetry": 0.95, "Vzz_axis": "along c", "isotope": "17O", "quadrupole_coupling_size_MHz": 9.46, "highest_NQR_line_MHz": 2.52}, "O3": {"Vzz_1e21_V_per_m2": 17.7, "asymmetry": 0.48, "Vzz_axis": "towards a neighbouring Se", "isotope": "17O", "quadrupole_coupling_size_MHz": 11.0, "highest_NQR_line_MHz": 3.16}}}, "ground_state": {"method": "r²SCAN", "program": "dft", "energy_above_hull_meV_per_atom": 20, "magnetic_order": "antiferromagnetic"}, "notes_on_the_results": {"notes": ["By Löwdin's projections, O1's p orbital along the axis of Vzz holds 1.36 electrons, and the two across it 1.80 each on average; O2's p orbital along the axis of Vzz holds 1.88 electrons, and the two across it 1.53 each on average; O3's p orbital along the axis of Vzz holds 1.37 electrons, and the two across it 1.79 each on average. These counts move charge from anions to cations, so they compare only between sites with like neighbours, and to about 0.03 electron. In our tests such counts followed large changes of a gradient, but not always those of about 10%.", "Where the asymmetry is near 1, Vzz's sign and axis say little.", "The remaining notes are on the crystal's structure and ground state.", "Learned potentials relaxed some other structures of this formula and put them higher, and DFT didn't calculate them, so one may still be lower.", "Without a U, the gap in r²SCAN of a compound with moments on an open d shell can be several times too narrow."]}, "run_times": {"this_property": ["r²SCAN single point with electric field gradients (24 atoms, 128 k-points, spin-polarised): 1.7 min on 16 vCPUs (Intel Xeon).", "r²SCAN single point (24 atoms, 128 k-points, spin-polarised): 55 s on 16 vCPUs (Intel Xeon).", "Together these used 41 vCPU-minutes."]}}